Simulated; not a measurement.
{"formula": "TlOsH2Br8", "space_group": "C2/m", "property": "relaxed structure and formation energy", "method": {"name": "r²SCAN+rVV10", "program": "our DFT code", "known_error": "On molecular and organic crystals with hydrogen in our tests, none with a Hubbard U, it put 14 formation energies 0.1 eV per atom below their measured enthalpies, and made volumes 5% too small, on average. Its competing phases and elements may have used any of our builds. Put on one zero, their energies agreed within 0.13 meV per atom in nine of ten, but about one magnetic run in fifty ended in another state."}, "notes": ["DFT took every step of the relaxation. No distortion of lower symmetry was looked for, except any that an order of spins or orbitals brings, so the crystal may be unstable against one.", "The values with spin–orbit coupling rest on a further run, with no atom moved and the spins started along c. All the others leave it out. In our tests on six compounds, our DFT code and VASP differed by 0.01 eV per atom on average in the coupling's effect on the formation energy.", "The hull is built from a list of measured and predicted phases of these elements, in the same method. Most of those were relaxed by a learned potential and then loosely by DFT, which in a few left the potential's cell as it was.", "In our tests the cohesive energies of 22 transition metals missed by 0.4 eV per atom on average, and a compound carries its elements' errors in proportion.", "Without spin–orbit coupling, which lowers free atoms of Tl, Pb, Bi and Po, the cohesive energy is too high.", "A label such as Br1 counts that element's sites, in the structure's order.", "Through its 6 Br, Tl shares edges with 2 Os. Through its 6 Br, Os shares edges with 2 Tl.", "Our list of phases has no other structure of this formula, so none was compared.", "Its gap is called direct or indirect in the zone of the magnetic cell, which is twice as large as the crystal's primitive cell and folds its bands.", "Without a U, the gap in r²SCAN+rVV10 of a compound with moments on an open d shell can be several times too narrow.", "The magnetic orders were compared without spin–orbit coupling, which is strong on Os, and can change which is lowest.", "r²SCAN+rVV10 can choose the wrong magnetic order, or give one to a crystal that really has none."], "caution": "Some of these results are doubtful; see the notes after them.", "values": {"formation_energy_eV_per_atom": -0.357, "energy_above_hull_meV_per_atom": 19, "cohesive_energy_eV_per_atom": 2.65, "band_gap_eV": 0.53, "gap_is_direct": false, "least_direct_gap_eV": 0.64, "density_g_per_cm3": 5.14, "volume_Å3_per_atom": 27.87, "magnetic_order": "antiferromagnetic", "kind_of_order_is_decided_in_this_method": true, "net_moment_μB_per_formula_unit": 0.0, "formation_energy_with_spin_orbit_eV_per_atom": -0.344, "band_gap_with_spin_orbit_eV": 0.46, "dimensions_of_bonding": 1, "is_polar": false, "nearest_neighbours_Å": {"H–Br": 1.46, "Os–Br": 2.46, "Tl–Br": 3.19}, "neighbours": {"Tl": "6 Br (4 at 3.19 and 2 at 3.45 Å) [4 more Br at 4.13 Å]", "Os": "6 Br (2 at 2.46 and 4 at 2.47 Å) [OsBr₆ octahedron]", "H": "1 Br at 1.46 Å, facing 1 Br at 2.33 Å (Br–H···Br 179°)", "Br1": "1 H at 2.33 Å (bonded to another atom) and 1 Os at 2.46 Å", "Br2": "1 H at 1.46 Å and 1 Tl at 3.45 Å", "Br3": "1 Os at 2.47 Å and 1 Tl at 3.19 Å (Os–Br–Tl 100°)"}, "lowest_mixture_of_other_formulas": [{"formula": "TlOsBr6", "space_group": "C2/c", "share_of_atoms": 0.667, "formation_energy_eV_per_atom": -0.432, "structure_is_from": "Alexandria"}, {"formula": "HBr", "space_group": "Cmc2_1", "share_of_atoms": 0.333, "formation_energy_eV_per_atom": -0.264, "structure_is_from": "the Materials Project"}], "energy_above_that_mixture_meV_per_atom": 19}, "structure": {"cell": {"a": 10.64, "b": 7.278, "c": 8.748, "beta": 99.06}, "sites": [["Tl", "2a", 0, 0, 0], ["Os", "2c", 0, 0, 0.5], ["H", "4i", 0.2818, 0, 0.7828], ["Br", "4i", 0.2323, 0, 0.5133], ["Br", "4i", 0.3151, 0, 0.9509], ["Br", "8j", 0.0188, 0.2422, 0.6999]], "relaxed_in": "r²SCAN+rVV10", "before_relaxation": {"source": "a calculated one from the Alexandria database", "space_group": "P-1", "cell": {"a": 7.034, "b": 7.225, "c": 9.014, "alpha": 91.87, "beta": 92.48, "gamma": 93.47}, "sites": [["Tl", "1a", 0, 0, 0], ["Os", "1b", 0, 0, 0.5], ["H", "2i", 0.2459, 0.6832, 0.2417], ["Br", "2i", 0.199, 0.727, 0.4819], ["Br", "2i", 0.1996, 0.1647, 0.3186], ["Br", "2i", 0.2196, 0.1365, 0.704], ["Br", "2i", 0.2827, 0.6471, 0.0831]]}}, "notes_on_the_results": {"notes": ["The crystal's relaxation began in space group P-1 with 12 atoms in the primitive cell, and ended within 0.03 Å of the higher symmetry of space group C2/m.", "The strongest bonds, judged by their lengths, form chains, and the shortest contact between those is H–Br at 3.31 Å. Between atoms other than H it is Br–Br at 3.67 Å.", "Started from a learned potential's guess instead, DFT relaxes the crystal into another form, which isn't clearly lower.", "The formation energy is relative to hcp Tl, hcp Os, H₂ molecules and solid Br₂.", "Spin–orbit coupling changes the gap by at most a third, and on average narrows the direct gaps by under a third of the least one, so the bands are taken not to be inverted by it."]}, "run_times": {"relaxation_and_ground_state": ["The learned potential PET-MAD, first guess at the structure, which DFT may not use (12 atoms): 15 s on 4 vCPUs (AMD EPYC).", "Our DFT code, r²SCAN+rVV10 single point, 32 runs (spin-polarised): from 4 s (12 atoms, 48 k-points, light settings) to 26 s (12 atoms, 192 k-points) on 16 vCPUs, summing to 6.2 min.", "Our DFT code, r²SCAN+rVV10 single point, 2 runs (12 atoms, light settings): 11 s (36 k-points) and 14 s (48 k-points) on 4 vCPUs (Intel Xeon).", "Our DFT code, r²SCAN+rVV10 relaxation, 11 runs (spin-polarised): from 10 s (12 atoms, 32 k-points, 2 steps) to 77 s (24 atoms, 60 k-points, 5 steps) on 16 vCPUs, summing to 5.0 min.", "Our DFT code, r²SCAN+rVV10 single point with band energies, 4 runs (24 atoms, spin-polarised): from 36 s (64 k-points, bands at 154 k-points) to 2.4 min (64 k-points, bands at 96 k-points) on 16 vCPUs, summing to 4.6 min.", "Our DFT code, r²SCAN+rVV10+SOC single point with band energies, 2 runs (24 atoms, 24 k-points): 70 s (with a search for the band edges over many further k-points) and 76 s (bands at 11 k-points) on 16 vCPUs (Intel Xeon).", "Together these used 4.9 vCPU-hours."]}}